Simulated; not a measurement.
{"formula": "Ho2SiAt2", "space_group": "R-3m", "property": "effective masses", "method": {"name": "r²SCAN+rVV10 without spin–orbit coupling or phonons, as the bare bands' conductivity masses, averaged over each edge's carriers at 300 K", "program": "Our DFT code and BoltzTraP2 26.3.1", "known_error": "We have no test with 4f electrons in the core, and in our tests on two lead chalcogenides, of whose gaps spin–orbit coupling takes much, masses without it were about four times the measured ones or more."}, "notes": ["A carrier's mass is the harmonic mean over directions.", "The distance to the next band is the least at one k-point, among the states within 0.1 eV of the edge.", "Spin–orbit coupling on its heavy atoms can change the masses markedly.", "Real 4f levels, which are left out, can lie within the gap, and then take the place of a band edge.", "Spin–orbit coupling splits a degenerate valence top, and can make the holes' density-of-states mass lighter.", "Coordinates of k are in the reciprocal axes of the conventional cell.", "The remaining notes are on the crystal's structure and ground state.", "Nearly all the compounds of At from which the hull is built are copies of like elements' compounds, so a missing competing phase is likelier than usual.", "Ho is calculated as trivalent, with its 4f electrons held in the core, so their moment and levels are left out. Its PAW file is pslibrary's, regenerated with an added f projector that was set by agreement with VASP.", "Spin–orbit coupling, left out unless a result names it, is strong in At. In our r²SCAN tests it raised four astatides' formation energies by 0.2 eV per At atom, lowered KAtF₄'s by as much, and narrowed the astatides' gaps by up to 0.9 eV."], "caution": "Some of these results are doubtful; see the notes after them.", "structure": {"cell": {"a": 4.211, "c": 32.233}, "sites": [["Ho", "6c", 0, 0, 0.3804], ["Si", "3a", 0, 0, 0], ["At", "6c", 0, 0, 0.2211]], "relaxed_in": "r²SCAN+rVV10", "starting_structure": "a guess, made by putting other elements into another crystal's structure, with its cell estimated from like compounds, by learned potentials and a fit to DFT's volumes"}, "values": {"electron_mass_mₑ": 0.32, "electron_masses_by_direction_mₑ": {"in the ab plane": 0.22, "along c": 5.5}, "electron_density_of_states_mass_mₑ": 1.5, "effective_density_of_conduction_states_at_300_K_per_cm3": 4.8e+19, "conduction_bottom_at": "zone-boundary point k = (0.5, 0, 0.5)", "distance_to_the_next_conduction_band_eV": 2.62, "hole_mass_mₑ": 0.66, "hole_masses_by_direction_mₑ": {"in the ab plane": 0.46, "along c": 4.3}, "hole_density_of_states_mass_mₑ": 1.4, "effective_density_of_valence_states_at_300_K_per_cm3": 4.1e+19, "valence_top_at": "Γ", "distance_to_the_next_valence_band_eV": 0.0}, "ground_state": {"method": "r²SCAN+rVV10", "program": "our DFT code", "energy_above_hull_meV_per_atom": 0, "magnetic_order_without_4f_moments": "none"}, "notes_on_the_results": {"notes": ["Two bands meet at the valence top, to within 5 meV.", "Spin–orbit coupling, which is left out, may take much of so narrow a gap or invert it, which would make these masses false.", "The remaining notes are on the crystal's structure and ground state.", "A further run in VASP shows that spin–orbit coupling may open, close or invert a gap in the ground state.", "In r²SCAN+rVV10, a gap as narrow as this crystal's is often half the real one, or less."]}, "run_times": {"this_property": ["Our DFT code, r²SCAN+rVV10 single point with band energies (5 atoms, 169 k-points, bands at 48 k-points): 24 s on 4 vCPUs (Intel Xeon).", "Our DFT code, r²SCAN+rVV10 single point with band energies, 5 runs (5 atoms, 169 k-points): from 7 s (bands at 256 k-points) to 20 s (bands at 259 k-points) on 16 vCPUs, summing to 58 s.", "BoltzTraP2, band interpolation and Boltzmann transport (5 atoms, 3 bands, 723 irreducible k-points): 36 s on 4 vCPUs (AMD EPYC).", "Together these used 19 vCPU-minutes."]}}